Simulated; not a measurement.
{"formula": "BaMo(AsO4)2", "space_group": "P-3", "property": "electric field gradients and quadrupole couplings", "method": {"name": "r²SCAN+U (U = 2.7 eV on Mo)", "program": "dft", "known_error": "In our tests on 74 crystals, none a known magnet or with a U, 83 quadrupole couplings lay typically 10% from the measured ones, but small ones can be far off, and in four salts with nearly degenerate d orbitals Fe's Mössbauer splittings were mostly 1.6 to 3 times too large."}, "notes": ["The gradients are for atoms at rest. Vzz is the tensor's principal value of largest size. A coupling is the size of eQVzz/h, for the isotope's tabulated quadrupole moment Q (Stone, IAEA, INDC(NDS)-0833, 2021). A site's number counts its element's sites in the structure's order.", "The gradients are those of the magnetic state, whose order, uneven filling of the orbitals or slight distortion can give a site a gradient or an asymmetry that the structure's symmetry forbids. Where it makes a site's atoms differ, the largest is given. An NQR line leaves out the hyperfine field of that order, which would split it.", "The remaining notes are on the crystal's structure and ground state.", "The gap in r²SCAN+U may be too narrow, but a U on Mo or W can also open a gap in a crystal that is really a metal.", "r²SCAN+U can choose the wrong magnetic order, or give one to a crystal that really has none."], "caution": "The crystal's structure or ground state is in some doubt; see the notes after the results.", "structure": {"cell": {"a": 5.048, "c": 7.921}, "sites": [["Ba", "1a", 0, 0, 0], ["Mo", "1b", 0, 0, 0.5], ["As", "2d", "1/3", "2/3", 0.2746], ["O", "2d", "1/3", "2/3", 0.0649], ["O", "6g", 0.034, 0.3289, 0.3407]], "relaxed_in": "r²SCAN+U (U = 2.7 eV on Mo)", "starting_structure": "a calculated one from the Alexandria database"}, "values": {"sites": {"Ba": {"Vzz_1e21_V_per_m2": 9.42, "asymmetry": 0.0, "isotope": "137Ba", "quadrupole_coupling_size_MHz": 53.7, "highest_NQR_line_MHz": 26.9}, "Mo": {"Vzz_1e21_V_per_m2": 13.6, "asymmetry": 0.02, "isotope": "95Mo", "quadrupole_coupling_size_MHz": 7.25, "highest_NQR_line_MHz": 2.17}, "As": {"Vzz_1e21_V_per_m2": -6.26, "asymmetry": 0.01, "Vzz_axis": "along c (towards a neighbouring O)", "isotope": "75As", "quadrupole_coupling_size_MHz": 47.1, "highest_NQR_line_MHz": 23.6}, "O1": {"Vzz_1e21_V_per_m2": 12.9, "asymmetry": 0.0, "isotope": "17O", "quadrupole_coupling_size_MHz": 7.98, "highest_NQR_line_MHz": 2.39}, "O2": {"Vzz_1e21_V_per_m2": 12.3, "asymmetry": 0.17, "isotope": "17O", "quadrupole_coupling_size_MHz": 7.64, "highest_NQR_line_MHz": 2.28}}}, "ground_state": {"method": "r²SCAN+U", "program": "dft", "energy_above_hull_meV_per_atom": 16, "magnetic_order": "antiferromagnetic"}, "notes_on_the_results": {"notes": ["By Löwdin's projections, As's p orbital along the axis of Vzz holds 0.67 electrons, and the two across it 0.66 each on average. These counts move charge from anions to cations, so they compare only between sites with like neighbours, and to about 0.03 electron. In our tests an imbalance of under 0.2 electron followed the gradient poorly.", "The remaining notes are on the crystal's structure and ground state.", "The electrons with a U may settle in several states, and this is the lowest that a search found in this cell."]}, "run_times": {"this_property": ["r²SCAN+U single point with electric field gradients (24 atoms, 144 k-points, spin-polarised): 50 s on 16 vCPUs (AMD EPYC).", "r²SCAN+U single point (24 atoms, 144 k-points, spin-polarised): 55 s on 16 vCPUs (AMD EPYC).", "Together these used 28 vCPU-minutes."]}}